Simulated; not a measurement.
{"formula": "Gd2Zr2O7", "space_group": "C2/m", "property": "Bader charges", "method": {"name": "r²SCAN, with Bader's analysis of the density", "program": "our DFT code", "known_error": "In our tests on over 100 crystals, our DFT code's and VASP's mean charges of an element differed by 0.01 e in the median, and by about 0.3 e at most, in perchlorates, where our DFT code's match a calculation with all the electrons."}, "notes": ["Sites are numbered by element in the order of the structure's list, and are given only where an element's atoms differ by 0.05 e or more.", "A Bader charge is not an oxidation state: in a salt it's usually smaller, and in an alloy it also counts how the atoms share the space.", "Our own script averages the atoms' charges, and gives any maximum of the density on a bond between two like atoms of a non-metal or metalloid to those atoms.", "The remaining notes are on the crystal's structure and ground state.", "The gap in r²SCAN is typically 20 to 30% too narrow, by our tests.", "r²SCAN can choose the wrong magnetic order, or give one to a crystal that really has none."], "caution": "The crystal's structure or ground state is in some doubt; see the notes after the results.", "structure": {"cell": {"a": 7.002, "b": 9.578, "c": 5.59, "beta": 99.97}, "sites": [["Gd", "4g", 0, 0.3083, 0], ["Zr", "4i", 0.256, 0, 0.4012], ["O", "2c", 0, 0, 0.5], ["O", "4i", 0.4423, 0, 0.7279], ["O", "8j", 0.2327, 0.1719, 0.2023]], "relaxed_in": "r²SCAN", "starting_structure": "a calculated one from the Alexandria database"}, "values": {"mean_charges_e": {"Gd": 2.19, "Zr": 2.59, "O": -1.37}, "charges_of_unlike_sites_e": {"O1": -1.32, "O2": -1.41, "O3": -1.36}, "mean_basin_volumes_Å3": {"Gd": 15.8, "Zr": 11.9, "O": 18.5}}, "ground_state": {"method": "r²SCAN", "program": "our DFT code", "energy_above_hull_meV_per_atom": 117, "magnetic_order": "antiferromagnetic"}, "notes_on_the_results": {"notes": ["The remaining notes are on the crystal's structure and ground state.", "Another structure of this formula, one from the Materials Project in space group Fd-3m, lies 99 meV per atom below the crystal."]}, "run_times": {"this_property": ["Our DFT code, r²SCAN single point with Bader charges (11 atoms, 240 k-points, spin-polarised): 41 s on 16 vCPUs (AMD EPYC)."]}}